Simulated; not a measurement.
{"formula": "CaF2", "space_group": "Fm-3m", "property": "the electronic and static permittivities, Born charges and optical vibrations at Γ", "method": {"name": "the dielectric response, starting from the crystal as relaxed in B3LYP", "program": "our DFT code", "run_in": "B3LYP", "as_run": ["Our DFT code calculated the response to a field and the vibrations at Γ by perturbation theory in B3LYP, for the relaxed crystal."], "by_quantity": ["birefringence: B3LYP, of the electrons alone, at long wavelengths; in size", "refractive index: B3LYP, of the electrons alone, at long wavelengths"], "in_general": "Perturbation theory gives the electronic permittivity and, except in most magnets, the Born charges. Where it can't take the ground state's functional, another stands in. Harmonic vibrations give the ions' part. Against measurements, r²SCAN's electronic permittivity was typically 5% off (HSE06's 2%), at worst 31% high or 66% low, and the top frequency 3%. Across 120 crystals, r²SCAN's static permittivity was typically 4% off below 20, and 21% above. Our DFT code gives the electrons' response and force constants. A repeat uses VASP. Our own scripts take slopes where runs give only forces or Berry phases, impose symmetry and sum rules, find the modes, and apply Gonze and Lee's formulas."}, "notes": ["Our DFT code calculated the response to a field and the vibrations at Γ by perturbation theory in B3LYP, for the relaxed crystal."], "values": {"electronic_permittivity": 2.1, "static_permittivity": 7.7, "refractive_index": 1.451, "birefringence": 0, "lowest_optical_vibration_at_Γ_in_cm⁻¹": 242, "highest_vibration_at_Γ_without_the_longitudinal_shift_in_cm⁻¹": 316, "highest_vibration_at_Γ_with_the_longitudinal_shift_in_cm⁻¹": 463}, "structure": {"cell": {"a": 5.497}, "sites": [["Ca", "4a", 0, 0, 0], ["F", "8c", 0.25, 0.25, 0.25]], "relaxed_in": "B3LYP", "starting_structure": "a measured one from the Crystallography Open Database"}, "notes_on_the_results": {"notes": ["Electronic permittivity ε∞, with the ions held: 2.10. Well below the gap and above the vibrations, the mean gives a refractive index of 1.451.", "Born charges in e, as means over directions: Ca +2.32, F −1.16.", "Static permittivity, with the ions free and the cell held: 7.71. The ions' part comes from the vibration at 242 cm⁻¹, whose kinetic energy is 51% F and 49% Ca.", "Optical vibrations at Γ, without the longitudinal shift, in cm⁻¹: 242* (×3), 316 (×3). Those marked * are infrared-active. The lowest one's kinetic energy is 51% F and 49% Ca, and the highest one's 100% F. With the field that a long polar wave brings, the highest frequency in any direction is 463 cm⁻¹, and that vibration's kinetic energy is 51% F and 49% Ca."]}, "run_times": {"this_calculation": ["Our DFT code, B3LYP DFPT Γ-point phonons with their ground state (3 atoms, 6×6×6 k-mesh): 45 s on 16 vCPUs (Intel Xeon).", "Our DFT code, B3LYP single point (3 atoms, 4×4×4 k-mesh): 4 s on 16 vCPUs (Intel Xeon).", "Our DFT code, B3LYP DFPT permittivity and Born charges with their ground state (3 atoms, 4×4×4 k-mesh): 18 s on 16 vCPUs (Intel Xeon).", "Together these used 18 vCPU-minutes."]}}